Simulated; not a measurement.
{"material": "amorphous Ca₀.₈Si₀.₂O₁.₂ on monolayer WSe₂", "family": "amorphous insulators on monolayer channels", "design": {"channel": "WSe2", "host": "Ca", "guest": "Si", "share": 0.2, "nitrogen": 0}, "what": "one cell of amorphous Ca₀.₈Si₀.₂O₁.₂", "formula": "Ca40O60Si10", "method": "Quenched from the melt with the learned potential PET-MAD, which also gave the vibrations, and relaxed with its cell in r²SCAN (our DFT code). The gap with vibrations is from one snapshot, so its difference from the gap at rest is noisy. A gap is at Γ. It passes over one filled level for every 20 anions, and up to as many empty ones that are spread over fewer than ten atoms. Our DFT code is version 0.2.0, and VASP is version 6.6.1, in our patched build r10. PET-MAD gives forces in two ways, as the gradient of its energy and by a quicker direct prediction, which needn't agree with it. This cell was quenched with the gradient, and the glasses in the method's own check against measurements with the direct forces. The optical permittivity is from r²SCAN in VASP.", "check_against_measurements": {"summary": "This method failed its check, against 20 barriers for holes by photoemission on MoS₂ and WS₂ of one or more layers. A change of insulator was 1.31 eV off (root mean square), where 0.5 was allowed and predicting no change gives 1.28. The values were 1.0 eV off, and the worst, one each of TiO₂ and ZnO, 2.5 eV. Three changes of channel on silica were 0.95 eV off, against 0.57. Six conduction edges by internal photoemission were from 0.4 eV too low to 1.4 eV too high. These figures are from before hydrogen was tethered to the anions in the melt. The channel's gap, which the barrier for electrons subtracts, is unchecked, as are the density, the permittivity and the bonds.", "properties": {}}, "caveats": ["By our own rule, a cell is partly crystallised if its cations' strongest Bragg peak is over half a perfect crystal's. Glassy ones have 0.15 to 0.4 of it, and some lie between.", "The hybrid's gaps of these glasses can miss those of real films by about 2 eV either way. Silica's is 9.9 eV against a measured 8.9 (Afanas'ev and Stesmans, 2000)."], "quench_ps": 13.8, "partly_crystallised": false, "density_g_cm3": 2.956, "optical_permittivity_zz": 3.026, "gap_ev": {"r2scan": 3.836, "hse06": 4.825, "dielectric_dependent_pbe0": 6.272, "dielectric_dependent_pbe0_with_vibrations": 5.995}, "cations": {"Ca": {"anions_around": 5.775, "median_bond_angstrom": 2.382}, "Si": {"anions_around": 4.0, "median_bond_angstrom": 1.64}}, "largest_force_left_ev_angstrom": 0.046, "structure_from_learned_potential": {"lattice_angstrom": [[11.697, 0.0, 0.0], [0.0, 11.697, 0.0], [0.0, 0.0, 11.697]], "sites_fractional": [["O", 0.663, 0.7791, 0.6536], ["Ca", 0.9283, 0.8833, 0.9461], ["O", 0.4353, 0.2545, 0.2636], ["O", 0.9018, 0.7634, 0.3667], ["O", 0.433, 0.9109, 0.3542], ["Ca", 0.8734, 0.4129, 0.6726], ["Ca", 0.0201, 0.05, 0.2284], ["Ca", 0.248, 0.6021, 0.3066], ["Ca", 0.6873, 0.1345, 0.5697], ["O", 0.2352, 0.2683, 0.0644], ["Ca", 0.4541, 0.095, 0.4241], ["O", 0.4832, 0.2524, 0.7657], ["O", 0.007, 0.8516, 0.1251], ["O", 0.5715, 0.5753, 0.6618], ["O", 0.9006, 0.0979, 0.5609], ["Si", 0.8421, 0.495, 0.1799], ["Ca", 0.1153, 0.4637, 0.5052], ["O", 0.6425, 0.6675, 0.4651], ["Si", 0.461, 0.8143, 0.2572], ["O", 0.2972, 0.0838, 0.8163], ["Ca", 0.8023, 0.3451, 0.9243], ["Ca", 0.8528, 0.9379, 0.4759], ["Ca", 0.6298, 0.3288, 0.239], ["O", 0.4946, 0.4474, 0.3671], ["O", 0.1844, 0.8654, 0.6623], ["O", 0.2307, 0.9999, 0.0138], ["Si", 0.0322, 0.7689, 0.4188], ["Ca", 0.4499, 0.5989, 0.4973], ["O", 0.3842, 0.2741, 0.478], ["O", 0.7127, 0.2063, 0.3752], ["Ca", 0.5802, 0.9171, 0.047], ["Ca", 0.3555, 0.7014, 0.0039], ["O", 0.0474, 0.7078, 0.9047], ["O", 0.8173, 0.6174, 0.1113], ["O", 0.745, 0.9807, 0.7018], ["Ca", 0.0317, 0.6572, 0.0929], ["O", 0.2941, 0.6656, 0.8176], ["Ca", 0.2439, 0.9056, 0.4328], ["O", 0.1453, 0.2844, 0.5985], ["O", 0.5367, 0.6409, 0.9623], ["Ca", 0.3273, 0.4198, 0.1318], ["O", 0.0427, 0.9001, 0.468], ["O", 0.977, 0.5027, 0.2162], ["O", 0.0233, 0.0037, 0.821], ["Ca", 0.3344, 0.2132, 0.6542], ["Ca", 0.5567, 0.8633, 0.5058], ["Ca", 0.5956, 0.6018, 0.268], ["Ca", 0.2011, 0.5223, 0.881], ["O", 0.7525, 0.4908, 0.2877], ["O", 0.743, 0.1624, 0.9044], ["O", 0.9336, 0.4185, 0.4952], ["Ca", 0.0811, 0.0202, 0.6275], ["O", 0.0872, 0.4785, 0.7081], ["Ca", 0.9483, 0.648, 0.7499], ["Ca", 0.3279, 0.1237, 0.1529], ["O", 0.5311, 0.4748, 0.1256], ["O", 0.7988, 0.5957, 0.6163], ["Si", 0.6738, 0.647, 0.5996], ["Si", 0.3393, 0.0063, 0.9255], ["O", 0.0379, 0.2194, 0.3165], ["O", 0.0401, 0.6665, 0.5138], ["Si", 0.3967, 0.3495, 0.3627], ["Si", 0.7107, 0.8615, 0.7622], ["Ca", 0.1943, 0.198, 0.4133], ["Ca", 0.2265, 0.686, 0.6321], ["O", 0.5117, 0.0458, 0.5999], ["O", 0.219, 0.3257, 0.8082], ["O", 0.9832, 0.1531, 0.0691], ["O", 0.7399, 0.2798, 0.6816], ["O", 0.6641, 0.997, 0.4167], ["Ca", 0.8705, 0.1258, 0.7581], ["O", 0.63, 0.4433, 0.9202], ["Ca", 0.5884, 0.0977, 0.8139], ["Ca", 0.0405, 0.3146, 0.1582], ["O", 0.3658, 0.8777, 0.8809], ["O", 0.5964, 0.8022, 0.2216], ["Ca", 0.164, 0.8471, 0.8449], ["O", 0.224, 0.5902, 0.0985], ["O", 0.4105, 0.7748, 0.5957], ["O", 0.2147, 0.0319, 0.2795], ["Si", 0.1101, 0.3387, 0.7233], ["Ca", 0.3569, 0.9484, 0.6731], ["O", 0.9984, 0.2777, 0.7808], ["O", 0.8212, 0.3734, 0.1135], ["Ca", 0.8167, 0.8235, 0.1983], ["O", 0.6364, 0.0953, 0.197], ["Ca", 0.4762, 0.724, 0.7739], ["O", 0.8559, 0.5104, 0.8418], ["O", 0.2701, 0.5705, 0.4914], ["O", 0.4474, 0.0726, 0.9851], ["O", 0.2689, 0.3946, 0.3216], ["O", 0.6002, 0.8804, 0.8435], ["Ca", 0.7415, 0.6268, 0.9322], ["Ca", 0.8608, 0.5762, 0.4303], ["Ca", 0.369, 0.2679, 0.9105], ["Ca", 0.8988, 0.2467, 0.4362], ["O", 0.7671, 0.916, 0.0433], ["Ca", 0.1094, 0.1478, 0.9268], ["O", 0.1394, 0.7597, 0.3266], ["Si", 0.5254, 0.5022, 0.9885], ["O", 0.3976, 0.4597, 0.9495], ["O", 0.4218, 0.6897, 0.3091], ["Si", 0.7095, 0.0792, 0.313], ["Ca", 0.5962, 0.3918, 0.7336], ["Ca", 0.1935, 0.8763, 0.165], ["O", 0.8105, 0.7827, 0.8178], ["O", 0.836, 0.025, 0.2848], ["Ca", 0.7965, 0.1028, 0.0713], ["O", 0.3903, 0.8416, 0.1395], ["O", 0.2672, 0.0636, 0.5348]]}, "structure_after_r2scan": {"lattice_angstrom": [[11.932, -0.059, -0.076], [-0.059, 11.288, -0.037], [-0.076, -0.037, 11.861]], "sites_fractional": [["O", 0.657, 0.7739, 0.6613], ["Ca", 0.9312, 0.8869, 0.9533], ["O", 0.4363, 0.2426, 0.272], ["O", 0.9039, 0.7629, 0.3684], ["O", 0.4386, 0.9201, 0.3554], ["Ca", 0.8697, 0.402, 0.6742], ["Ca", 0.0228, 0.0385, 0.2357], ["Ca", 0.2491, 0.6007, 0.3076], ["Ca", 0.6961, 0.1355, 0.5697], ["O", 0.2414, 0.264, 0.0644], ["Ca", 0.4583, 0.1044, 0.433], ["O", 0.4763, 0.2546, 0.7666], ["O", 0.0067, 0.843, 0.1289], ["O", 0.5618, 0.57, 0.6551], ["O", 0.9, 0.1075, 0.5623], ["Si", 0.8346, 0.4839, 0.1729], ["Ca", 0.1037, 0.468, 0.511], ["O", 0.6396, 0.6668, 0.4676], ["Si", 0.463, 0.8218, 0.2568], ["O", 0.2912, 0.0869, 0.8184], ["Ca", 0.7857, 0.3422, 0.9217], ["Ca", 0.8558, 0.9392, 0.478], ["Ca", 0.6262, 0.3222, 0.234], ["O", 0.4929, 0.4519, 0.3583], ["O", 0.1867, 0.8716, 0.6594], ["O", 0.2339, 0.9827, 0.0058], ["Si", 0.0323, 0.7707, 0.4209], ["Ca", 0.4444, 0.5978, 0.4948], ["O", 0.382, 0.288, 0.4797], ["O", 0.7079, 0.2106, 0.3798], ["Ca", 0.591, 0.9266, 0.0487], ["Ca", 0.3592, 0.7105, 0.0002], ["O", 0.0515, 0.7008, 0.9028], ["O", 0.8168, 0.6117, 0.1051], ["O", 0.7489, 0.979, 0.6938], ["Ca", 0.0264, 0.6467, 0.0871], ["O", 0.2925, 0.669, 0.8144], ["Ca", 0.2488, 0.9053, 0.4305], ["O", 0.1426, 0.2824, 0.6026], ["O", 0.5374, 0.6516, 0.963], ["Ca", 0.331, 0.4261, 0.1273], ["O", 0.0448, 0.9088, 0.4651], ["O", 0.9705, 0.4804, 0.1942], ["O", 0.0248, 0.9995, 0.8199], ["Ca", 0.3302, 0.228, 0.6531], ["Ca", 0.5584, 0.8653, 0.5082], ["Ca", 0.5933, 0.6025, 0.2703], ["Ca", 0.192, 0.5323, 0.8826], ["O", 0.7554, 0.4934, 0.2849], ["O", 0.7489, 0.1478, 0.9109], ["O", 0.9266, 0.4157, 0.4974], ["Ca", 0.0855, 0.0308, 0.6255], ["O", 0.0796, 0.4823, 0.708], ["Ca", 0.9438, 0.6464, 0.7523], ["Ca", 0.335, 0.1084, 0.1544], ["O", 0.5305, 0.477, 0.1228], ["O", 0.7886, 0.5874, 0.6188], ["Si", 0.6668, 0.6417, 0.6004], ["Si", 0.3412, 0.0061, 0.9222], ["O", 0.0465, 0.2183, 0.3186], ["O", 0.0367, 0.6689, 0.5184], ["Si", 0.3969, 0.3503, 0.3584], ["Si", 0.713, 0.8622, 0.7624], ["Ca", 0.2014, 0.1996, 0.4089], ["Ca", 0.229, 0.6869, 0.6316], ["O", 0.5209, 0.0468, 0.6024], ["O", 0.2159, 0.3333, 0.8094], ["O", 0.994, 0.1427, 0.0732], ["O", 0.7321, 0.2718, 0.7036], ["O", 0.6722, 0.991, 0.4169], ["Ca", 0.8733, 0.1178, 0.7639], ["O", 0.6218, 0.4466, 0.9178], ["Ca", 0.595, 0.1027, 0.806], ["Ca", 0.0659, 0.3061, 0.159], ["O", 0.3766, 0.8798, 0.8702], ["O", 0.5947, 0.8043, 0.2217], ["Ca", 0.1647, 0.8496, 0.8399], ["O", 0.2232, 0.6035, 0.1003], ["O", 0.4083, 0.7763, 0.5932], ["O", 0.2138, 0.0241, 0.2763], ["Si", 0.1078, 0.3395, 0.7252], ["Ca", 0.359, 0.9551, 0.6716], ["O", 0.0009, 0.273, 0.7813], ["O", 0.7916, 0.3595, 0.1126], ["Ca", 0.8177, 0.8142, 0.1992], ["O", 0.6427, 0.0955, 0.1981], ["Ca", 0.4761, 0.7275, 0.7724], ["O", 0.8489, 0.5079, 0.8411], ["O", 0.2657, 0.5657, 0.4898], ["O", 0.4434, 0.079, 0.9852], ["O", 0.2729, 0.3914, 0.3092], ["O", 0.6092, 0.8874, 0.8452], ["Ca", 0.738, 0.6313, 0.9314], ["Ca", 0.8497, 0.5766, 0.4361], ["Ca", 0.3664, 0.2695, 0.9097], ["Ca", 0.9003, 0.2436, 0.4211], ["O", 0.7744, 0.9142, 0.0514], ["Ca", 0.1135, 0.1441, 0.928], ["O", 0.1369, 0.7559, 0.3323], ["Si", 0.5232, 0.5085, 0.9885], ["O", 0.3951, 0.4695, 0.9516], ["O", 0.4194, 0.6941, 0.3081], ["Si", 0.7107, 0.0796, 0.316], ["Ca", 0.5913, 0.3934, 0.7347], ["Ca", 0.1931, 0.8609, 0.1627], ["O", 0.8134, 0.7858, 0.8189], ["O", 0.8399, 0.0372, 0.2915], ["Ca", 0.8058, 0.112, 0.082], ["O", 0.3933, 0.8542, 0.1412], ["O", 0.2766, 0.069, 0.5323]]}, "run_times": ["r²SCAN and HSE06 on the channel in our DFT code, 2 runs (3 to 12 atoms): 24 to 45 s each on 16 vCPUs (AMD EPYC, Intel Xeon).", "melt and quench of the film with PET-MAD, 16 runs (144 atoms): 2,120 to 3,485 s each on 4 vCPUs (AMD EPYC).", "relaxation of the sheet on the film with PET-MAD and D3, 16 runs (180 atoms): 430 to 1,348 s each on 4 vCPUs (AMD EPYC).", "r²SCAN+rVV10 relaxation of the stack in our DFT code, 16 runs (180 atoms): 93 to 253 s each on 16 vCPUs (AMD EPYC, Intel Xeon).", "melt, quench and vibrations of the glass with PET-MAD, on its energy's gradient, 6 runs (110 atoms): 2,086 to 2,393 s each on 4 vCPUs (Intel Xeon).", "r²SCAN relaxation of the glass in our DFT code, 6 runs (110 atoms): 94 to 356 s each on 16 vCPUs (AMD EPYC, Intel Xeon).", "levels of the glass in our DFT code, once with HSE06 and twice with dielectric-dependent PBE0, 6 runs (110 atoms): 266 to 454 s each on 16 vCPUs (AMD EPYC, Intel Xeon)."]}